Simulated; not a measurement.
{"series": "One layer on H-WSeTe (Se–W–Te from the bottom), parallel, on a common lattice", "what_changes": "the upper layer", "about": "These values are gathered from the members' own records, and the series may have further members that aren't given here. A pair of members is compared in the methods that have both. The methods disagree on it if two put it in opposite orders, each by more than any stated margin, and it's otherwise too close to tell if one is within that margin. Signs are counted likewise. A percentage is null where the mean size is within the margin. Agreement between methods doesn't show that they're right.", "quantities": [{"quantity": "the size of the change in the potential's step between the two hollow stackings, in mV", "methods_and_checks": ["Plane-wave PAW DFT in VASP, for free-standing layers with static nuclei, each in its method's own structure. Any values in HSE06 or the RPA are instead single points on the r²SCAN+rVV10 structures. Each layer's type of structure is assumed, and it may never have been made in that form. r²SCAN+rVV10's steps are 10% off measured ones in bilayers and 20% in thicker stacks, for BN and dichalcogenides. It puts MoS₂'s above those of WS₂, MoSe₂ and WSe₂, where the one study of all four puts it lowest. Barriers, binding energies and gaps weren't checked against measurements, and the one wall's width that was is 51% too large. "], "members": [{"member": "H-WSeTe (Se–W–Te from the bottom)", "r²SCAN+rVV10": 96.7, "LDA": 133.2, "HSE06-D3(BJ)": 92.8}, {"member": "H-WSeTe (Te–W–Se from the bottom)", "r²SCAN+rVV10": 57.5, "LDA": 71.7, "HSE06-D3(BJ)": 55.9}], "agreement": {"margin": 1.0, "all methods": {"on_each_member's_sign": {"agree": 2, "disagree": 0}, "on_each_pair's_order": {"agree": 1, "disagree": 0}}, "LDA against r²SCAN+rVV10": {"on_each_member's_sign": {"agree": 2, "disagree": 0}, "on_each_pair's_order": {"agree": 1, "disagree": 0}, "mean_difference": 25.3, "mean_absolute_difference_as_percent_of_the_mean_size": 32.9, "mean_absolute_difference_in_changes_between_members_as_percent_of_their_mean_size": 56.9}, "HSE06-D3(BJ) against r²SCAN+rVV10": {"on_each_member's_sign": {"agree": 2, "disagree": 0}, "on_each_pair's_order": {"agree": 1, "disagree": 0}, "mean_difference": -2.75, "mean_absolute_difference_as_percent_of_the_mean_size": 3.6, "mean_absolute_difference_in_changes_between_members_as_percent_of_their_mean_size": 5.9}}}, {"quantity": "the barrier to sliding out of the lower hollow, in meV per cell"}, {"quantity": "the binding energy, in meV/Å²"}, {"quantity": "the spacing in the lower hollow, in Å", "methods_and_checks": ["Plane-wave PAW DFT in VASP, for free-standing layers with static nuclei, each in its method's own structure. Any values in HSE06 or the RPA are instead single points on the r²SCAN+rVV10 structures. Each layer's type of structure is assumed, and it may never have been made in that form. r²SCAN+rVV10's steps are 10% off measured ones in bilayers and 20% in thicker stacks, for BN and dichalcogenides. It puts MoS₂'s above those of WS₂, MoSe₂ and WSe₂, where the one study of all four puts it lowest. Barriers, binding energies and gaps weren't checked against measurements, and the one wall's width that was is 51% too large. "], "members": [{"member": "H-WSeTe (Se–W–Te from the bottom)", "r²SCAN+rVV10": 3.402, "LDA": 3.173}, {"member": "H-WSeTe (Te–W–Se from the bottom)", "r²SCAN+rVV10": 3.683, "LDA": 3.471}], "agreement": {"margin": 0.005, "all methods": {"on_each_member's_sign": {"agree": 2, "disagree": 0}, "on_each_pair's_order": {"agree": 1, "disagree": 0}}, "LDA against r²SCAN+rVV10": {"on_each_member's_sign": {"agree": 2, "disagree": 0}, "on_each_pair's_order": {"agree": 1, "disagree": 0}, "mean_difference": -0.22, "mean_absolute_difference_as_percent_of_the_mean_size": 6.2, "mean_absolute_difference_in_changes_between_members_as_percent_of_their_mean_size": 6.0}}}, {"quantity": "the gap in the hollow that is lower in r²SCAN+rVV10, in eV", "methods_and_checks": ["Plane-wave PAW DFT in VASP, for free-standing layers with static nuclei, each in its method's own structure. Any values in HSE06 or the RPA are instead single points on the r²SCAN+rVV10 structures. Each layer's type of structure is assumed, and it may never have been made in that form. r²SCAN+rVV10's steps are 10% off measured ones in bilayers and 20% in thicker stacks, for BN and dichalcogenides. It puts MoS₂'s above those of WS₂, MoSe₂ and WSe₂, where the one study of all four puts it lowest. Barriers, binding energies and gaps weren't checked against measurements, and the one wall's width that was is 51% too large. "], "members": [{"member": "H-WSeTe (Se–W–Te from the bottom)", "r²SCAN+rVV10": 0.885, "LDA": 0.979, "HSE06": 1.165}, {"member": "H-WSeTe (Te–W–Se from the bottom)", "r²SCAN+rVV10": 1.427, "LDA": 1.263, "HSE06": 1.738}], "agreement": {"margin": 0.02, "all methods": {"on_each_member's_sign": {"agree": 2, "disagree": 0}, "on_each_pair's_order": {"agree": 1, "disagree": 0}}, "LDA against r²SCAN+rVV10": {"on_each_member's_sign": {"agree": 2, "disagree": 0}, "on_each_pair's_order": {"agree": 1, "disagree": 0}, "mean_difference": -0.035, "mean_absolute_difference_as_percent_of_the_mean_size": 11.2, "mean_absolute_difference_in_changes_between_members_as_percent_of_their_mean_size": 47.6}, "HSE06 against r²SCAN+rVV10": {"on_each_member's_sign": {"agree": 2, "disagree": 0}, "on_each_pair's_order": {"agree": 1, "disagree": 0}, "mean_difference": 0.295, "mean_absolute_difference_as_percent_of_the_mean_size": 25.6, "mean_absolute_difference_in_changes_between_members_as_percent_of_their_mean_size": 5.7}}}]}